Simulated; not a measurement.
{"formula": "RbAsF4", "space_group": "P2_1", "property": "band gap", "method": {"name": "HSE06, without phonons or spin–orbit coupling, but for the values that name the coupling", "program": "dft"}, "notes": ["HSE06's band edges were sought on its k-mesh, at points where the ground state's bands lie at or near their edges, and where its own levels pointed to a narrower gap. So a place that symmetry doesn't fix is usually taken from those bands, and is only rough.", "Coordinates of k are in the reciprocal axes of the conventional cell."], "values": {"band_gap_eV": 6.2, "gap_type": "indirect", "valence_top_at": "near k = (0.11, 0.25, −0.07)", "conduction_bottom_at": "near k = (0, 0.39, 0.5)", "least_direct_gap_eV": 6.23, "least_direct_gap_at": "near k = (0, 0.39, 0.5)", "band_gap_with_spin_orbit_eV": 6.19}, "structure": {"cell": {"a": 6.195, "b": 4.695, "c": 8.106, "beta": 111.36}, "sites": [["Rb", "2a", 0.0983, 0, 0.2837], ["As", "2a", 0.4526, 0.007, 0.8067], ["F", "2a", 0.1327, 0.9969, 0.6534], ["F", "2a", 0.2177, 0.4707, 0.0864], ["F", "2a", 0.4478, 0.6343, 0.7717], ["F", "2a", 0.493, 0.5928, 0.3853]], "relaxed_in": "r²SCAN", "starting_structure": "a calculated one from the Alexandria database"}, "ground_state": {"method": "r²SCAN", "program": "dft", "energy_above_hull_meV_per_atom": 0, "band_gap_eV": 5.2, "magnetic_order": "none"}, "notes_on_the_results": {"notes": ["The gap with spin–orbit coupling is HSE06's, less the 0.01 eV that the coupling takes from the gap in r²SCAN on this structure."], "on_the_method": {"known_error": "In our tests on 19 halides to which it gave over 6 eV, HSE06 was 2 eV narrower than the measured gap on average."}}, "run_times": {"this_property": ["HSE06 single point with band energies (12 atoms, 24 k-points, bands at 7 k-points): 12 s on 16 vCPUs (AMD EPYC).", "r²SCAN+SOC single point with band energies (12 atoms, 40 k-points, with a search for the band edges over many further k-points): 25 s on 16 vCPUs (AMD EPYC).", "Together these used 9.9 vCPU-minutes.", "Of these, the runs added for a study of the band edges with spin–orbit coupling (methods run: r²SCAN+SOC) used 6.7 vCPU-minutes.", "A calculation may also rest on runs that weren't added for it."]}}